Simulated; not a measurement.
{"fragment": "Cp", "formula": "C5H5", "abbreviations": {"Cp": "cyclopentadienyl, C5H5"}, "face": "Co(0001)", "about": "Part of a network of reactions for the thermal atomic layer deposition of Co on itself. The slab was cut from the crystal at rev-vdW-DF2's lattice (a = 2.478, c = 4.003 Å), and is 6.0 Å thick, with its lowest 50% of atoms held. It's a magnet in rev-vdW-DF2, with up to 1.7 μB on an atom, and the learned potentials that proposed its structures take no spin. In rev-vdW-DF2's tests of this slab with Cl, CO and an adatom, a finer k-mesh than the energies' moved an energy of adsorption by up to 0.02 eV (1.2%), a wider cell (where the site was the same) by 0.01 eV (0.7%), and more held layers by 0.02 eV (0.9%), where the percentages are of those energies' mean size. r²SCAN+rVV10 makes the clean slab a stronger magnet than rev-vdW-DF2 does (1.80 μB an atom against 1.67), and can stand apart on it: counted from CH₄ and H₂, it puts a C atom 0.67 eV higher, against at most 0.13 on the pure metals without spin.", "method": "Plane-wave PAW DFT. rev-vdW-DF2 made the structures and vibrations, from starts that learned potentials proposed, and r²SCAN+rVV10, optB88-vdW and RPBE are single points on those structures. optB88-vdW is close kin to rev-vdW-DF2, so their agreement shows little, and RPBE has no dispersion, so it binds large fragments too weakly. A star marks what is adsorbed. Each fragment is alone in its cell on a clean face, where a film that grows is crowded and rough. Energies are electronic, with no zero-point energy unless they say so. The slab is Co64, with its lowest 32 atoms held, in a cell of 0.85 nm² by 22.5 Å, with a dipole correction. Its k-mesh is 2×2 shifted for structures and 3×3 shifted for energies, which are extrapolated from a Gaussian smearing of 0.2 eV. Each energy had a search for lower electronic states. rev-vdW-DF2's also tested for a magnet, and the other methods have spin only where it found one. Free molecules and solids were relaxed in rev-vdW-DF2 too, in cells and meshes of their own, and each method has one cutoff for them and the slab. Atoms count as bonded within 1.22 times the sum of their covalent radii plus 0.1 Å, and hollows of different stacking aren't told apart. Wavenumbers are with the slab held still, so by the reduced mass the stretch of a bond to one of its atoms is too low, by up to about half where that atom is much the lighter.", "search": "The learned potential PET-MAD relaxed 112 starts, which were made by docking it at random sites. It then tried 96 changes to the lowest. Another learned potential relaxed 144 more starts. DFT relaxed 4 of the proposed structures.", "known_errors": ["Against 9 binding energies of H, O and small molecules on Ru, Rh and Ir, derived from measurements, the mean absolute error was 0.33 eV (29% of the mean size) in rev-vdW-DF2, 0.49 (43%) in r²SCAN+rVV10, 0.33 (29%) in optB88-vdW and 0.29 (25%) in RPBE. In rev-vdW-DF2, all of them were too strong. RPBE's error is mostly that of NH₃ and two alkanes, which it binds too weakly or not at all. In rev-vdW-DF2, 7 differences between them of over 0.2 eV (0.61 on average) were 25% off, and 100% had the right sign. So rev-vdW-DF2 missed our pass mark (0.2 eV and 25%, with differences under 50% off and 85% right in sign). Trends between faces are barely tested. No measured case had a halogen, a precursor or a large ligand, or was on Mo or a compound.", "A random 75 early fragments were searched again, about three times as hard and from another seed. In rev-vdW-DF2 that found a state over 0.1 eV lower (3% of a mean formation energy) in 6 of them, by at most 0.8 eV. The larger ones among them had had about 50 to 65 starts on PET-MAD, where later ones have 112."], "first_starts_that_became_something_else_on_PET-MAD": {"cyclo[CCCHCHCH]* + 2 H*": 6, "cyclo[CCHCHCHCH]* + H*": 2, "CCHCHCHC* + 2 H*": 1}, "formation_energy_eV": {"reaction": "5 CH4(g) → (Cp)* + 7.5 H2(g)", "rev-vdW-DF2": 4.25, "r²SCAN+rVV10": 4.96, "optB88-vdW": 4.37, "RPBE": 6.26, "range": "2.01 eV, 41% of their mean size (0.71 eV without RPBE)", "signs": "agree"}, "in_rev-vdW-DF2": {"bonded": "C to 1 Co (×4); C to 2 Co", "bonds_to_the_slab_Å": {"C1–Co(s)": [2.11], "C3–Co(s)": [2.02], "C5–Co(s)": [2.3, 2.31], "C7–Co(s)": [2.02], "C9–Co(s)": [2.12]}, "own_bonds_Å": {"C1–C3": 1.47, "C3–C5": 1.46, "C5–C7": 1.46, "C1–C9": 1.44, "C7–C9": 1.47}, "bader_charge_e": -0.46, "bader_charges_e": {"C1": -0.14, "C3": -0.14, "C5": -0.17, "C7": -0.14, "C9": -0.15}, "work_function_eV": {"clean": 5.21, "with_it": 4.23}, "d_band_centre_of_the_bonded_atoms_when_clean_eV": -1.39, "moment_of_the_cell_μB": {"clean": 106.89, "with_it": 105.36}, "largest_move_of_a_slab_atom_Å": 0.12, "wavenumbers_cm-1": "81 86 97 242 270 362 567 571 728 733 742 752 763 860 870 920 929 975 1009 1021 1208 1247 1258 1313 1327 3018 3063 3069 3074 3083", "poses_and_their_eV_above_it_on_the_structures_mesh": [["C to 1 Co (×4); C to 2 Co", 0.0], ["C to 1 Co (×4); C to 2 Co", 0.06], ["C to 2 Co; C to 1 Co (×4)", 0.06]], "structure_Å": "C1 0.00 0.00 2.05; H2 -1.00 -0.10 2.47; C3 0.96 -1.12 2.02; H4 0.76 -2.07 2.52; C5 2.29 -0.54 1.94; H6 3.18 -1.07 2.29; C7 2.18 0.92 2.02; H8 2.92 1.54 2.52; C9 0.74 1.24 2.04; H10 0.36 2.17 2.46; Co(s) 0.01 0.80 0.10; Co(s) 1.32 -1.41 0.05; Co(s) 2.58 0.77 0.05"}, "run_times": ["a search for a fragment's poses with the learned potential PET-MAD (74 atoms): 472 s on 16 vCPUs (Intel Xeon).", "relaxations with a learned potential, and not DFT (74 atoms): 17 s on one shared H100.", "rev-vdW-DF2 relaxation of a slab, 5 runs (64 to 74 atoms): 82 to 340 s each on 16 vCPUs (AMD EPYC, Intel Xeon).", "rev-vdW-DF2 single point on a slab, with a search for lower electronic states, 3 runs (64 to 74 atoms): 138 to 294 s each on 16 vCPUs (AMD EPYC, Intel Xeon).", "r²SCAN+rVV10 single point on a slab, with a search for lower electronic states, 2 runs (64 to 74 atoms): 241 to 324 s each on 16 vCPUs (AMD EPYC).", "optB88-vdW single point on a slab, with a search for lower electronic states, 2 runs (64 to 74 atoms): 147 to 277 s each on 16 vCPUs (AMD EPYC, Intel Xeon).", "RPBE single point on a slab, with a search for lower electronic states, 2 runs (64 to 74 atoms): 124 to 188 s each on 16 vCPUs (AMD EPYC, Intel Xeon).", "rev-vdW-DF2 force constants of an adsorbate by finite differences in the DFT code, 2 runs (74 atoms): 660 to 1,170 s each on 16 vCPUs (AMD EPYC, Intel Xeon)."]}